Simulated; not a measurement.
{"material": "amorphous SiO₂/largely crystalline HfO₂ with an oxide layer of 50% Ga and 50% Sc, at 3.6×10¹⁴ cations/cm²", "family": "thinner and thicker dipole layers between amorphous silica and largely crystalline hafnia", "design": {"dopant": "Sc", "codopant": "Ga", "share": 50, "cations": 4}, "added_cations_1e14_per_cm2": {"Ga": 1.81, "Sc": 1.81}, "method": "Learned potentials made this structure. NEP89 quenched the two films, and PET-MAD relaxed them, and then, with every mass set to 25 u, melted the middle of the stack at 5000 K, held it at 3200 K for 4.5 ps, cooled it to 1400 K in 9 ps and then to 100 K, and relaxed it. r²SCAN at 500 eV (PAW, Γ point, dipole correction) then relaxed it for up to 12 steps, towards 0.12 eV/Å. Atoms tagged 0 stayed where the potentials put them, and those tagged 2 moved as one body. The undoped stacks' and crystalline oxides' values were calculated beforehand in the DFT code, with the same PAW files. A threshold shift is the vacuum step of a blank, which is the same stack with a layer of HfO₂, less this stack's. The blank's layer has as many cations as this one. What HSE06 adds to the blank is taken from a blank with eight. No cell was tested for whether bonds still join the silica to the hafnia.", "check_against_measurements": "At this dose the method failed its check. With La, Al and Y, mean shifts from the blank were 0.165 V off, where predicting no shift gives 0.166, though the three came out in the measured order. From the stack with no layer, which wasn't the check's zero, they were 0.05 V off. The measured values were interpolated or scaled from other doses, and the other elements and quantities are unchecked at this one. No measured shift was compared for Ga. Measured with Sc alone, in other stacks: −0.05 V for a whole film of its oxide, with fixed charge taken out (Adachi et al., ECS Transactions 11(4), 157, 2007).", "limits": "There is no silicon channel, gate metal or fixed charge, and the layer was put at the interface by hand. The potentials have no explicit long-range electrostatics. PET-MAD's energies favour large dipoles more than r²SCAN's do, so it probably exaggerates differences between layers. The slab's free faces can set its gap. The melt's height is fixed by an assumed volume for each oxide, which the added thickness mostly repeats.", "note": "This is one small glass. Its step scatters from glass to glass by 0.6 to 1.2 V, depending on the layer, so only the mean of many is a prediction. A state's shares are as the DFT code divides it among the atoms, and another division would give other shares.", "zero_of_the_shifts": "The blank only adds HfO₂ to HfO₂, which should shift nothing, yet its vacuum step lies 0.21 ± 0.05 V from that of the stack with no layer, for an unknown cause. So the zero of these shifts is unsure by about that much, and those from the blank were mostly more negative than the measured ones. This layer's mean shift is negative from the blank and positive from the stack with no layer, so the calculation doesn't show which way it moves a threshold.", "threshold_shift_of_all_cells_V": {"mean": -0.055, "standard_error": 0.077, "cells": 127, "mean_from_the_stack_with_no_layer": 0.153}, "r2SCAN": {"vacuum_step_hafnia_less_silica_eV": -1.269, "slab_gap_eV": 4.453, "highest_filled_state_shares": {"O": 0.92, "Si": 0.0, "Hf": 0.06, "Sc": 0.02, "Ga": 0.0}, "lowest_empty_state_shares": {"O": 0.4, "Si": 0.0, "Hf": 0.59, "Sc": 0.0, "Ga": 0.0}, "threshold_shift_V": 0.097, "largest_force_left_eV_per_angstrom": 0.067, "dopants": {"Ga": {"effective_coordination_number": 3.9, "oxygen_bond_angstrom": 1.857, "share_of_its_oxygens_on_Si": 0.62, "share_of_its_oxygens_on_Hf": 0.5}, "Sc": {"effective_coordination_number": 5.23, "oxygen_bond_angstrom": 2.104, "share_of_its_oxygens_on_Si": 0.42, "share_of_its_oxygens_on_Hf": 0.67}}, "Si_O_Si_bridges": 43, "oxygens_on_one_Si": 10, "O_O_bonds": 0}, "structure_from_the_learned_potentials": {"cell_angstrom": [10.5, 10.5, 28.0], "elements": "O Si O Si O O O Si O O Si Si O O Si Si O Si O Si O O O O O O Si O O Si Si O Si O O O O O O O O O Si O Si Si Si Si O O O O O O O O Si Si O O O O Si Si O O Si O O O O Si O O Hf O Hf O O O O O O O Hf Hf O Hf O O O O O O O O O O O Hf O Hf O O O Hf Hf O Hf O Hf O O O O Hf O O O O O Hf Hf Hf O Hf O Hf O O O O O Hf Hf O Hf Hf Hf O Hf O Hf O Sc Ga O O O O O Ga Sc O", "tags": "1001101011100111000101100011100111001000000110010111100010001011001111101211211111111112221221112222222121112221222121212221111122212112222111221111111111", "positions_angstrom": [[6.494, 1.444, 14.352], [8.084, 5.656, 6.809], [2.458, 1.23, 8.005], [2.374, 1.246, 11.984], [4.004, 6.348, 10.244], [4.621, 7.228, 5.714], [2.968, 3.155, 9.894], [8.967, 0.831, 7.393], [7.999, 6.003, 14.651], [6.132, 8.228, 10.785], [4.456, 2.894, 10.63], [7.81, 8.662, 7.011], [7.625, 8.585, 8.644], [8.573, 7.263, 10.738], [3.032, 6.497, 11.591], [6.692, 9.324, 9.741], [8.011, 5.58, 8.438], [2.859, 3.557, 5.976], [8.404, 7.239, 6.482], [7.305, 7.563, 11.71], [5.014, 1.647, 7.452], [7.798, 8.876, 12.651], [1.646, 2.547, 12.71], [6.356, 9.006, 6.379], [0.539, 3.223, 8.174], [4.599, 8.04, 8.178], [6.908, 4.608, 11.648], [8.25, 4.762, 10.681], [6.741, 6.148, 12.25], [5.016, 5.669, 6.128], [3.93, 6.607, 8.604], [7.492, 10.449, 10.622], [1.233, 7.392, 9.439], [2.562, 5.038, 12.212], [9.648, 1.973, 6.445], [4.716, 5.544, 7.706], [1.461, 0.843, 10.603], [10.43, 6.488, 9.162], [6.643, 5.344, 6.044], [5.637, 10.237, 8.967], [2.336, 6.854, 8.362], [2.965, 3.714, 7.588], [6.07, 1.26, 8.599], [7.345, 3.488, 12.729], [6.685, 6.143, 15.559], [10.417, 3.417, 6.655], [4.815, 8.59, 6.648], [8.486, 10.241, 11.89], [9.85, 0.458, 8.688], [9.92, 9.944, 11.217], [8.518, 1.046, 12.855], [3.916, 1.775, 11.686], [1.699, 7.192, 10.973], [3.967, 4.629, 5.381], [7.546, 1.38, 7.952], [0.984, 8.976, 9.253], [7.716, 2.247, 13.711], [3.644, 0.997, 6.863], [3.87, 9.921, 6.433], [9.304, 4.615, 6.424], [5.364, 4.159, 11.219], [1.226, 3.705, 5.672], [8.897, 6.005, 9.743], [1.564, 4.126, 13.154], [8.76, 9.914, 6.606], [3.258, 1.998, 5.616], [0.325, 10.336, 9.903], [5.231, 6.187, 14.918], [5.698, 2.25, 9.792], [0.028, 4.664, 13.17], [10.404, 2.5, 17.062], [2.073, 2.758, 8.54], [3.546, 7.368, 12.878], [3.268, 8.999, 20.797], [8.547, 3.484, 17.126], [6.711, 4.883, 16.686], [1.516, 7.884, 21.082], [1.467, 4.754, 18.643], [2.936, 9.924, 17.38], [6.73, 2.397, 17.072], [8.475, 10.4, 18.59], [8.574, 5.058, 18.466], [4.985, 2.391, 18.968], [3.244, 2.491, 17.014], [3.298, 1.105, 18.48], [3.152, 6.131, 18.43], [10.056, 7.558, 16.901], [10.267, 10.471, 22.185], [8.515, 4.069, 22.611], [5.014, 4.068, 22.619], [4.772, 9.278, 15.015], [8.518, 1.263, 22.56], [1.519, 9.323, 22.609], [5.18, 7.686, 18.887], [6.863, 7.395, 16.689], [10.034, 4.793, 16.316], [10.266, 8.999, 20.796], [8.515, 9.321, 22.611], [5.016, 6.512, 22.562], [3.268, 5.219, 22.187], [10.263, 1.222, 20.601], [3.268, 10.468, 22.188], [1.513, 6.513, 22.554], [8.534, 2.381, 18.899], [1.512, 1.264, 22.558], [10.225, 1.079, 18.478], [10.343, 6.177, 18.327], [2.1, 4.385, 14.699], [6.767, 10.469, 22.188], [3.269, 3.749, 20.796], [8.515, 2.633, 21.085], [6.597, 10.04, 16.899], [6.762, 3.75, 20.798], [3.268, 1.222, 20.605], [5.017, 9.32, 22.615], [1.554, 3.995, 16.702], [6.761, 6.473, 20.606], [3.566, 7.465, 16.932], [6.764, 9.0, 20.795], [1.521, 1.845, 19.027], [10.266, 6.471, 20.601], [8.515, 7.884, 21.085], [6.765, 5.218, 22.189], [1.495, 8.414, 16.848], [5.058, 5.092, 18.732], [8.644, 8.981, 17.113], [1.569, 6.195, 16.769], [4.838, 9.006, 17.258], [1.519, 4.071, 22.611], [3.268, 6.472, 20.604], [5.02, 1.263, 22.564], [4.995, 10.408, 18.75], [8.518, 6.51, 22.555], [5.032, 3.62, 17.355], [6.817, 6.295, 18.529], [10.267, 3.747, 20.796], [5.016, 7.882, 21.086], [1.518, 2.633, 21.084], [10.267, 5.219, 22.184], [1.535, 7.563, 18.894], [6.745, 0.946, 18.494], [8.427, 7.601, 18.927], [5.015, 2.632, 21.088], [6.765, 1.224, 20.604], [3.24, 6.322, 15.151], [3.294, 9.052, 13.816], [0.155, 9.96, 17.35], [8.505, 9.537, 15.283], [2.082, 8.204, 14.95], [3.557, 4.884, 16.742], [8.571, 3.059, 14.892], [9.359, 4.798, 14.53], [6.699, 10.054, 14.802], [2.551, 10.448, 12.92]]}, "structure_after_r2SCAN": {"cell_angstrom": [10.5, 10.5, 28.0], "elements": "O Si O Si O O O Si O O Si Si O O Si Si O Si O Si O O O O O O Si O O Si Si O Si O O O O O O O O O Si O Si Si Si Si O O O O O O O O Si Si O O O O Si Si O O Si O O O O Si O O Hf O Hf O O O O O O O Hf Hf O Hf O O O O O O O O O O O Hf O Hf O O O Hf Hf O Hf O Hf O O O O Hf O O O O O Hf Hf Hf O Hf O Hf O O O O O Hf Hf O Hf Hf Hf O Hf O Hf O Sc Ga O O O O O Ga Sc O", "tags": "1001101011100111000101100011100111001000000110010111100010001011001111101211211111111112221221112222222121112221222121212221111122212112222111221111111111", "positions_angstrom": [[6.55, 1.246, 14.182], [8.084, 5.656, 6.809], [2.458, 1.23, 8.005], [2.452, 1.068, 11.89], [4.052, 6.257, 10.19], [4.621, 7.228, 5.714], [2.975, 3.121, 9.89], [8.967, 0.831, 7.393], [8.154, 5.771, 14.432], [6.108, 8.186, 10.743], [4.464, 2.849, 10.612], [7.81, 8.662, 7.011], [7.625, 8.585, 8.644], [8.562, 7.227, 10.714], [3.071, 6.362, 11.503], [6.675, 9.303, 9.726], [8.011, 5.58, 8.438], [2.859, 3.557, 5.976], [8.404, 7.239, 6.482], [7.273, 7.495, 11.654], [5.014, 1.647, 7.452], [7.777, 8.808, 12.594], [1.701, 2.346, 12.6], [6.356, 9.006, 6.379], [0.539, 3.223, 8.174], [4.599, 8.04, 8.178], [6.906, 4.54, 11.607], [8.268, 4.714, 10.659], [6.72, 6.084, 12.186], [5.016, 5.669, 6.128], [3.93, 6.607, 8.604], [7.497, 10.404, 10.603], [1.237, 7.391, 9.438], [2.603, 4.885, 12.06], [9.648, 1.973, 6.445], [4.716, 5.544, 7.706], [1.49, 0.767, 10.539], [10.43, 6.488, 9.162], [6.643, 5.344, 6.044], [5.637, 10.237, 8.967], [2.336, 6.854, 8.362], [2.965, 3.714, 7.588], [6.07, 1.26, 8.599], [7.338, 3.368, 12.635], [6.815, 5.808, 15.313], [10.417, 3.417, 6.655], [4.815, 8.59, 6.648], [8.519, 10.145, 11.825], [9.85, 0.458, 8.688], [9.943, 9.839, 11.168], [8.615, 0.957, 12.752], [3.972, 1.644, 11.592], [1.749, 7.134, 10.952], [3.967, 4.629, 5.381], [7.546, 1.38, 7.952], [0.984, 8.976, 9.253], [7.747, 2.106, 13.569], [3.644, 0.997, 6.863], [3.87, 9.921, 6.433], [9.304, 4.615, 6.424], [5.338, 4.115, 11.232], [1.226, 3.705, 5.672], [8.911, 5.971, 9.735], [1.634, 3.925, 12.974], [8.76, 9.914, 6.606], [3.258, 1.998, 5.616], [0.321, 10.313, 9.872], [5.372, 5.798, 14.661], [5.736, 2.267, 9.778], [0.114, 4.476, 12.973], [10.582, 2.107, 16.778], [2.073, 2.758, 8.54], [3.698, 7.156, 12.764], [3.458, 8.51, 20.508], [8.735, 3.093, 16.884], [6.885, 4.533, 16.411], [1.706, 7.395, 20.793], [1.656, 4.352, 18.355], [3.112, 9.522, 17.122], [6.929, 2.022, 16.814], [8.658, 9.985, 18.321], [8.74, 4.639, 18.222], [5.17, 1.957, 18.666], [3.428, 2.088, 16.727], [3.486, 0.692, 18.192], [3.355, 5.73, 18.143], [10.222, 7.173, 16.617], [10.456, 9.982, 21.896], [8.705, 3.58, 22.322], [5.204, 3.579, 22.33], [4.932, 9.008, 14.795], [8.708, 0.774, 22.271], [1.708, 8.834, 22.32], [5.333, 7.234, 18.618], [6.965, 7.054, 16.44], [10.222, 4.452, 16.127], [10.455, 8.51, 20.507], [8.705, 8.832, 22.322], [5.206, 6.023, 22.273], [3.457, 4.73, 21.898], [10.453, 0.733, 20.312], [3.458, 9.979, 21.899], [1.703, 6.024, 22.265], [8.723, 1.942, 18.625], [1.702, 0.775, 22.269], [10.407, 0.673, 18.191], [10.514, 5.771, 18.025], [2.22, 4.114, 14.491], [6.956, 9.98, 21.898], [3.458, 3.26, 20.507], [8.704, 2.144, 20.796], [6.77, 9.663, 16.644], [6.952, 3.261, 20.509], [3.458, 0.733, 20.316], [5.206, 8.831, 22.326], [1.752, 3.584, 16.46], [6.951, 5.984, 20.316], [3.753, 7.08, 16.652], [6.954, 8.512, 20.506], [1.707, 1.431, 18.73], [10.456, 5.982, 20.312], [8.705, 7.395, 20.796], [6.954, 4.729, 21.9], [1.663, 8.035, 16.616], [5.254, 4.646, 18.463], [8.819, 8.607, 16.83], [1.762, 5.829, 16.5], [5.031, 8.601, 17.0], [1.709, 3.582, 22.322], [3.457, 5.983, 20.315], [5.209, 0.774, 22.275], [5.177, 9.984, 18.488], [8.707, 6.021, 22.266], [5.212, 3.22, 17.063], [6.996, 5.878, 18.251], [10.457, 3.258, 20.507], [5.206, 7.393, 20.797], [1.708, 2.144, 20.795], [10.457, 4.73, 21.895], [1.717, 7.139, 18.628], [6.926, 0.539, 18.213], [8.608, 7.168, 18.638], [5.205, 2.143, 20.799], [6.954, 0.735, 20.315], [3.384, 5.989, 14.895], [3.418, 8.828, 13.66], [0.326, 9.567, 17.075], [8.68, 9.318, 15.056], [2.215, 7.907, 14.727], [3.736, 4.491, 16.476], [8.677, 2.858, 14.709], [9.509, 4.581, 14.372], [6.855, 9.826, 14.571], [2.665, 10.237, 12.769]]}, "run_times": ["melt and quench of 2 cells with the learned potential PET-MAD, 64 runs (154 atoms): 1,962 to 5,348 s each on 4 vCPUs (AMD EPYC, Intel Xeon).", "r²SCAN relaxation, 128 runs (154 atoms): 89 to 797 s each on 16 vCPUs (AMD EPYC, Intel Xeon).", "HSE06 single point, 4 runs (154 atoms): 390 to 873 s each on 16 vCPUs (AMD EPYC, Intel Xeon)."]}